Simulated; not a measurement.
{"formula": "Ba2GdO4", "space_group": "I4/mmm", "property": "Bader charges", "method": {"name": "r²SCAN, with Bader's analysis of the density", "program": "our DFT code", "known_error": "In our tests on over 100 crystals, our DFT code's and VASP's mean charges of an element differed by 0.01 e in the median, and by about 0.3 e at most, in perchlorates, where our DFT code's match a calculation with all the electrons."}, "notes": ["A Bader charge is not an oxidation state: in a salt it's usually smaller, and in an alloy it also counts how the atoms share the space.", "Our own script averages the atoms' charges, and gives any maximum of the density on a bond between two like atoms of a non-metal or metalloid to those atoms.", "Electrons between the atoms, as in an electride, count as an atom's unless the density has a maximum there.", "The remaining notes are on the crystal's structure and ground state.", "Without a U, r²SCAN can turn an insulating oxide or halide with moments into a metal.", "r²SCAN can choose the wrong magnetic order in a metal."], "values": {"mean_charges_e": {"Ba": 1.55, "Gd": 2.11, "O": -1.3}, "mean_basin_volumes_Å3": {"Ba": 25.4, "Gd": 13.2, "O": 16.4}}, "structure": {"cell": {"a": 4.391, "c": 13.448}, "sites": [["Ba", "4e", 0, 0, 0.3551], ["Gd", "2a", 0, 0, 0], ["O", "4c", 0, 0.5, 0], ["O", "4e", 0, 0, 0.1676]], "relaxed_in": "r²SCAN", "starting_structure": "a calculated one from the Alexandria database"}, "ground_state": {"method": "r²SCAN", "program": "our DFT code", "energy_above_hull_meV_per_atom": 86, "magnetic_order": "ferromagnetic"}, "run_times": {"this_property": ["Our DFT code, r²SCAN single point with Bader charges (7 atoms, 784 k-points, spin-polarised): 48 s on 4 vCPUs (AMD EPYC)."]}}